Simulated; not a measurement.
{"formula": "YPd3As2", "space_group": "C2/m", "property": "plasma frequency and Fermi velocity", "method": {"name": "r²SCAN", "program": "The DFT code and BoltzTraP2 26.3.1", "known_error": "In our tests on 28 metals, its plasma frequencies missed the measured ones by 13% in the median and were mostly too high, most of all in the magnets Fe and FeSn, at 1.7 and 2.6 times the measured."}, "notes": ["BoltzTraP2 interpolated the bands from 1357 irreducible k-points. The sums over the Fermi surface are at 300 K, without spin–orbit coupling. The plasma frequency is Drude's, unscreened. All electrons are taken to have one mean free path λ, which isn't calculated. Correlations that make electrons heavier are left out."], "structure": {"cell": {"a": 16.614, "b": 4.035, "c": 10, "beta": 107.58}, "sites": [["Y", "2a", 0, 0, 0], ["Y", "4i", 0.1523, 0, 0.6992], ["Pd", "2d", 0, 0.5, 0.5], ["Pd", "4i", 0.0423, 0, 0.3297], ["Pd", "4i", 0.2231, 0, 0.3881], ["Pd", "4i", 0.3195, 0, 0.0346], ["Pd", "4i", 0.3802, 0, 0.8044], ["As", "4i", 0.1994, 0, 0.1325], ["As", "4i", 0.3639, 0, 0.5454], ["As", "4i", 0.4593, 0, 0.211]], "relaxed_in": "r²SCAN", "starting_structure": "a calculated one from the Alexandria database"}, "values": {"plasma_frequency_eV": 2.51, "rms_fermi_velocity_1e5_m_per_s": 3.15, "resistivity_times_mean_free_path_1e-16_ohm_m2": 26.7, "lowest_plasma_frequency_eV": 1.94, "highest_plasma_frequency_eV": 3.09, "resistivity_times_mean_free_path_along_best_axis_1e-16_ohm_m2": 19.8, "resistivity_times_mean_free_path_along_worst_axis_1e-16_ohm_m2": 38.6}, "ground_state": {"method": "r²SCAN", "program": "dft", "energy_above_hull_meV_per_atom": 9, "magnetic_order": "none"}, "notes_on_the_results": {"notes": ["The plasma frequency is 3.09 eV along b, 2.37 at 3° from [101] and 1.94 at 21° from c, with a root mean square of 2.51. On their own k-mesh, these sums have 0.43 states per eV and atom at the Fermi level.", "The resistivity times λ is 19.8 × 10⁻¹⁶ Ω m² along b, 27.9 at 7° from [101] and 38.6 at 22° from [10−1], with a harmonic mean of 26.7."]}, "run_times": {"this_property": ["r²SCAN single point with band energies, 8 runs (18 atoms, 144 k-points): from 19 s (bands at 86 k-points) to 3.4 min (bands at 678 k-points) on 16 vCPUs, summing to 12 min.", "BoltzTraP2, band interpolation and Boltzmann transport, 4 runs (18 atoms, 8 bands): from 2 s (86 irreducible k-points) to 9 s (1,357 irreducible k-points) on 4 vCPUs (AMD EPYC), summing to 18 s.", "Together these used 3.3 vCPU-hours."]}}